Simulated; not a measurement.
{"formula": "Sc2Fe9Al8", "space_group": "R-3m", "property": "magnetic moments under pressure", "method": {"name": "r²SCAN, from cells of slightly less and more volume with the shape and atoms relaxed, at 0 K", "program": "dft", "known_error": "In our tests of r²SCAN on three strongly magnetic metals, the net moment's fall with pressure was within 12% of the measured one in two of them, but three times too small in YFe₂, and in 29 crystals whose d ln m/d ln V was 1 or more, another meta-GGA found no magnetic order in half, and typically differed by a factor of two in the rest."}, "notes": ["The remaining notes are on the crystal's structure and ground state.", "r²SCAN puts the magnetic metals Cr, Fe and Co too low in energy beside many of their compounds, so one that has been made can seem unstable, most of all where that element is among its competing phases.", "r²SCAN can give a metal moments that are too large, or that the real one lacks, and can choose the wrong order."], "values": {"log_moment_slope_with_log_volume": 1.33, "hydrostatic_bulk_modulus_GPa": 125}, "structure": {"cell": {"a": 8.591, "c": 12.498}, "sites": [["Sc", "6c", 0, 0, 0.3656], ["Fe", "9d", 0.5, 0, 0.5], ["Fe", "18h", 0.1648, 0.8352, 0.4967], ["Al", "6c", 0, 0, 0.1247], ["Al", "18f", 0.3205, 0, 0]], "relaxed_in": "r²SCAN", "starting_structure": "a guess, made by putting other elements into another crystal's structure, and relaxing or resizing it with learned potentials"}, "ground_state": {"method": "r²SCAN", "program": "dft", "energy_above_hull_meV_per_atom": 2, "magnetic_order": "ferromagnetic"}, "notes_on_the_results": {"notes": ["With 2% less and more volume (steps of 0.02 in ln V), and the shape and atoms relaxed, in the same magnetic order, the pressure changes by +2.65 and −2.34 GPa, which is a bulk modulus of 125 GPa. Each 1% of volume changes a by 0.31% and c by 0.37%.", "The integral of the spin density's size, which is 1.23 μB per atom, changes by −2.38% when squeezed and by +2.94% when stretched, so d ln m/d ln V is 1.33. The net moment changes by −0.285 and +0.384 μB per formula unit."]}, "run_times": {"this_property": ["r²SCAN relaxation in a fixed cell, 5 runs (19 atoms, 400 k-points, spin-polarised): from 35 s (2 steps) to 62 s (4 steps) on 16 vCPUs (AMD EPYC), summing to 3.7 min."]}}